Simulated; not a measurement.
{"formula": "ZrBr2", "space_group": "R3m", "property": "one free layer's structure and bands, and the energy to peel it off the crystal", "method": {"name": "r²SCAN+rVV10, with HSE06 for the gap that is marked so", "program": "dft", "known_error": "In our tests its exfoliation energies lay within the wide scatter of measurements for three crystals and 35% under the one measurement for a fourth, the gaps of 11 monolayers were on average a fifth narrower than tunnelling spectra give on a substrate (which itself narrows them), and the ionisation energies of three dichalcogenides were within 0.15 eV of the usual values on a substrate, so that with the narrow gaps their affinities came out 0.4 to 0.6 eV too large, while wide-gap BN's ionisation energy was 1.5 eV too small. Those tests were all without HSE06."}, "notes": ["The layer's values leave out spin–orbit coupling.", "The shortest contact between the crystal's layers is Br–Br.", "The layer was relaxed with about 14 Å of vacuum between its images, keeping its symmetry, and wasn't tested for distortions or unstable vibrations. Its cell is converged to about 0.3% by its stress, with any steps made between relaxations in fixed cells.", "The space group and the ground state are the bulk crystal's, as are the sizes of the errors in the later notes, though their warnings about the method hold for the layer too."], "caution": "Some of these results are doubtful; see the notes after them.", "values": {"exfoliation_energy_meV_per_Å2": 17.1, "exfoliation_energy_meV_per_atom": 62, "layer_band_gap_eV": 1.03, "layer_gap_is_direct": false, "layer_least_direct_gap_eV": 1.67, "layer_valence_top_at": "K", "layer_conduction_bottom_at": "a point 0.4 of the way from Γ to K", "layer_band_gap_hse06_eV": 1.35, "layer_ionisation_energy_eV": 3.87, "layer_electron_affinity_eV": 2.84, "layer_magnetic_order": "none", "layer_thickness_between_outermost_nuclei_Å": 3.66, "layer_strain_when_freed_percent": 0.0, "layer_spacing_in_the_crystal_Å": 6.88, "shortest_contact_between_layers_Å": 3.82}, "structure": {"free_layer": {"layer_group_in_its_standard_setting": "p-6m2", "cell": {"a": 3.537, "b": 3.537, "gamma": 120.0}, "columns": ["element", "x", "y", "height_Å"], "atoms": [["Zr", 0.6667, 0.3333, 0.0], ["Br", 0.0, 0.0, -1.83], ["Br", 0.0, 0.0, 1.83]], "relaxed_in": "r²SCAN+rVV10"}, "bulk_crystal": {"cell": {"a": 3.537, "c": 20.646}, "sites": [["Zr", "3a", 0, 0, 0], ["Br", "3a", 0, 0, 0.2448], ["Br", "3a", 0, 0, 0.4219]], "relaxed_in": "r²SCAN+rVV10", "starting_structure": "a calculated one from the Alexandria database"}}, "ground_state": {"method": "r²SCAN+rVV10", "program": "dft", "energy_above_hull_meV_per_atom": 0, "magnetic_order": "none"}, "notes_on_the_results": {"notes": ["Where the edges lie is less sure than the gap, since other valleys may come close.", "In HSE06, by the DFT code, at the same positions and without spin–orbit coupling, the layer's gap is 1.35 eV, indirect by 0.73 eV. The crystal's gap in HSE06 is 1.12 eV.", "The remaining notes are on the crystal's structure and ground state.", "At its size, the gap in r²SCAN+rVV10 is typically 20 to 40% too narrow, by our tests, and can be under half the real one."]}, "run_times": {"this_property": ["r²SCAN+rVV10 single point, 4 runs (3 atoms): from 6 s (81 k-points, cell with vacuum) to 18 s (486 k-points) on 4 vCPUs (Intel Xeon), summing to 40 s.", "r²SCAN+rVV10 relaxation in a fixed cell, 2 runs (3 atoms, 81 k-points, cell with vacuum, 3 steps): 8 to 9 s each on 4 vCPUs (Intel Xeon).", "r²SCAN+rVV10 single point with band energies, 3 runs (3 atoms, 49 k-points, cell with vacuum): from 9 s (bands at 40 k-points) to 13 s (bands at 54 k-points) on 4 vCPUs (Intel Xeon), summing to 32 s.", "HSE06 single point with band energies, 2 runs (3 atoms): 22 s (128 k-points, bands at 3 k-points, cell with vacuum) and 23 s (256 k-points, bands at 2 k-points) on 16 vCPUs (Intel Xeon).", "Together these used 18 vCPU-minutes."]}}